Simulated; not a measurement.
{"formula": "Li2TaNbO6", "space_group": "R3", "property": "spin–orbit splittings at the band edges", "method": {"name": "r²SCAN with spin–orbit coupling", "program": "dft", "known_error": "In our tests on 11 semiconductors with no atom heavier than tellurium, r²SCAN's split-off energies were typically 5% under the measured ones (in Carrier and Wei, arXiv:cond-mat/0403409), while its gaps are usually too narrow, and its spin splittings have had only one test against measurement (Sakano et al., arXiv:1205.3005)."}, "notes": ["The bands, and so the gap, were made self-consistent with spin–orbit coupling, with no atom moved.", "Coordinates of k are in the reciprocal axes of the conventional cell.", "The remaining notes are on the crystal's structure and ground state.", "In a wide-gap oxide of Ti, V, Nb, Ta, Mo or W, the gap in r²SCAN is typically 0 to 15% below the measured edge of absorption, by our tests."], "values": {"r²SCAN_gap_without_the_coupling_eV": 4.07, "r²SCAN_gap_with_the_coupling_eV": 3.99, "valence_top_at": "near k = (0, 0, 0.5)", "conduction_bottom_at": "near k = (0.14, −0.1, 0.15)", "valence_spin_splitting_meV": 26, "conduction_spin_splitting_meV": 85, "conduction_spin_splitting_coefficient_α_eV_Å": 0.23}, "structure": {"cell": {"a": 5.136, "c": 13.84}, "sites": [["Li", "3a", 0, 0, 0], ["Li", "3a", 0, 0, 0.4965], ["Ta", "3a", 0, 0, 0.7152], ["Nb", "3a", 0, 0, 0.2159], ["O", "9b", 0.0456, 0.3437, 0.7814], ["O", "9b", 0.0466, 0.7029, 0.2817]], "relaxed_in": "r²SCAN", "starting_structure": "an ordered model of a disordered alloy, made by putting other elements into a structure from the Materials Project or the Crystallography Open Database and relaxing it with the learned potential PET-OMat"}, "ground_state": {"method": "r²SCAN", "program": "dft", "energy_above_hull_meV_per_atom": 2, "magnetic_order": "none"}, "notes_on_the_results": {"notes": ["Without the coupling, neither edge is a threefold level that lies clear of the other bands, so no split-off energy is given.", "Spins at the valence edge: the band's two branches lie 26 meV apart, with their spins along [0 0 1]. The edge is a valley away from the k-points at which time reversal makes them meet, so it has no linear coefficient. Of such points the band comes nearest to the edge at Γ, 45 meV lower, near which its branches part by 2αk, with α of 0.18 eV Å along [0 0 1] and next to nothing across it.", "Spins at the conduction edge: the band's two branches lie 85 meV apart. The edge lies 0.193 Å⁻¹ from Γ, where time reversal makes them meet, and 30 meV lower than the band there. Near Γ they part by 2αk, with a linear coefficient α of 0.23 eV Å along [0 0 1] and next to nothing across it. The spins keep mostly to one axis, along [0 0 1]. Their component along it makes up 100% of their squared length, with each direction of k weighted by its splitting squared. By the same measure, Rashba's pattern makes up 0%."]}, "run_times": {"this_property": ["r²SCAN+SOC single point with band energies (10 atoms, 98 k-points, with a search for the band edges over many further k-points): 11 s on 16 vCPUs (AMD EPYC)."]}}